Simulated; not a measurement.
{"formula": "Mg8B5N10I", "space_group": "Imma", "property": "point defect", "of": {"defect": "N vacancy", "site": ["N", "16j", 0.1424, 0.0432, 0.65]}, "method": {"name": "HSE06 supercell at one k-point, with the atoms held where r²SCAN left them after a search in PBEsol, and corrected for its size", "program": "VASP 6.6.1, with our DFT code for the band gap and the permittivities, and pydefect 0.10.1 for the correction", "known_error": "Seven anion vacancies' levels were 0.5 eV from measured ones on average."}, "notes": ["The remaining notes are on the crystal's structure and ground state.", "The gap in r²SCAN is typically 20 to 30% too narrow, by our tests."], "caution": "Some of these results are doubtful; see the notes after them.", "values": {"host_band_gap_eV": 3.93, "stable_charges": [1, 0], "further_charges_may_be_stable": true, "transition_levels": [{"charges": "+1/0", "above_valence_band_eV": null, "below_conduction_band_eV": null}]}, "structure": {"cell": {"a": 9.347, "b": 13.526, "c": 11.18}, "sites": [["Mg", "8f", 0.2487, 0, 0], ["Mg", "8g", 0.25, 0.0657, 0.25], ["Mg", "8g", 0.25, 0.6452, 0.25], ["Mg", "8i", 0.2039, 0.25, 0.0252], ["B", "4e", 0, 0.25, 0.8463], ["B", "8h", 0, 0.0443, 0.6481], ["B", "8h", 0, 0.1138, 0.0994], ["N", "8i", 0.1425, 0.25, 0.8492], ["N", "16j", 0.1424, 0.0432, 0.65], ["N", "16j", 0.1431, 0.1152, 0.0972], ["I", "4e", 0, 0.25, 0.4031]], "relaxed_in": "r²SCAN", "starting_structure": "a measured one from the Crystallography Open Database"}, "ground_state": {"method": "r²SCAN", "program": "our DFT code", "energy_above_hull_meV_per_atom": 13, "magnetic_order": "none"}, "notes_on_the_results": {"notes": ["Charges from +3 to −1 were calculated, in a supercell of 96 atoms whose images lie 9.9 Å apart. There, at one mean-value k-point, away from Γ, VASP relaxed ten defect structures with PBEsol, and then, with r²SCAN, the best at each charge that the defect held. A relaxation stops, often at its first step in the second functional, once it is predicted to gain under 4 meV more in the first or 8 meV in the second, and that gain is counted. One that runs out of steps may have up to 50 meV left. The size correction (after Kumagai and Oba) uses a static permittivity of 5.2 to 7.2 by axis. Of three sites it is on the one that is lowest at a charge of +3, by 0.33 and 0.41 eV in PBEsol. Its other charges were started only there, and on another site its levels may differ.", "VASP then ran HSE06 on two of the defect's structures and on the perfect cell, with the atoms held. Those are the states that were stable in r²SCAN or might become so, and the hybrid hasn't tested any other charge. The valence-band top is the perfect cell's highest level, moved by r²SCAN's step from its k-point to the true top, and the gap of 3.9 eV is HSE06's by our DFT code. These values leave out spin–orbit coupling, which hardly changes the ground state's gap.", "As the Fermi level rises through the gap, the defect's charge goes from +1 to 0. (+1/0) isn't settled: at a charge of 0, the study in r²SCAN, with self-interaction taken out, traps its electron, and the hybrid binds it less than that study does, and by under 0.6 eV if at all, on a structure from that study. It isn't known whether the defect can turn negative.", "Counting from the valence-band top, the study from r²SCAN's energies, in the same gap, has (+1/0) at 2.97 eV. That study's energy at a charge of 0 isn't plain r²SCAN's, whose self-interaction tends to spread a carrier. The trapped electron's energy is taken from its orbital, as calculated in the same structure without that carrier.", "At a charge of +1, its nearest B (at first 1.33 Å away) moves about 0.25 Å inwards.", "With self-interaction taken out, the study in r²SCAN traps an electron 0.96 eV from the conduction-band bottom, at a charge of 0. Methods can differ by half an eV or more on such a carrier, even on one structure.", "These further numbers aren't settled. A state at a charge of 0 isn't counted, since a carrier is bound less than in r²SCAN with its self-interaction taken out. If it is counted, then by HSE06's own states, at +1 and 0, (+1/0) lies 0.23 eV below the conduction-band bottom.", "No starting structure put a second electron into the first one's distortion, so a state with two may lie lower than any here, which would deepen its level or add one.", "HSE06 often makes so wide a gap too narrow, by a few tenths of an eV or, in the widest, by over 2 eV, so levels may lie further from one edge or both than is given, and one just inside the true gap may be missed."]}, "run_times": {"this_property": ["Our DFT code, HSE06 single point (48 atoms, 2×2×2 k-mesh): 2.1 min on 16 vCPUs (Intel Xeon).", "Our DFT code, r²SCAN single point with band energies (48 atoms, 3×3×3 k-mesh, bands at 4 k-points): 8 s on 16 vCPUs (AMD EPYC).", "Our DFT code, r²SCAN DFPT Γ-point phonons, permittivity and Born charges with their ground state (48 atoms, 16 k-points, further k-points of its own for the field's response): 1.8 min on 16 vCPUs (AMD EPYC).", "pydefect, finite-size charge corrections, 14 runs: 2 to 7 s each on 4 vCPUs, summing to 51 s.", "Its runs, timed or not, include those on the perfect crystal, and the semilocal search for the defect's structures."]}}